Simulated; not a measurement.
{"formula": "Tl2ScF5", "space_group": "C2/c", "property": "electric field gradients and quadrupole couplings", "method": {"name": "r²SCAN", "program": "dft", "known_error": "In our tests on 74 crystals, 83 quadrupole couplings of various elements lay typically 10% from the measured ones, and within 25% four times in five, though small ones can be far off."}, "notes": ["The gradients are for atoms at rest. Vzz is the tensor's principal value of largest size. A coupling is the size of eQVzz/h, for the isotope's tabulated quadrupole moment Q (Stone, IAEA, INDC(NDS)-0833, 2021). A site's number counts its element's sites in the structure's order.", "Spin–orbit coupling is left out, which can move the gradients at and beside Tl. In our tests it moved some heavy elements' by next to nothing, and Bi's in Bi₂Se₃ by over half.", "We haven't compared a gradient at Tl with measurement, so the known error doesn't cover it.", "The remaining notes are on the crystal's structure and ground state.", "The gap of a halide in r²SCAN is typically 25 to 35% too narrow, by our tests.", "With spin–orbit coupling a gap in r²SCAN is usually too narrow, so it needn't be nearer the real one than the gap without."], "caution": "Some of these results are doubtful; see the notes after them.", "values": {"sites": {"Tl": {"Vzz_1e21_V_per_m2": -4.96, "asymmetry": 0.95}, "Sc": {"Vzz_1e21_V_per_m2": 3.54, "asymmetry": 0.43, "Vzz_axis": "towards a neighbouring F", "isotope": "45Sc", "quadrupole_coupling_size_MHz": 18.8, "highest_NQR_line_MHz": 3.96}, "F1": {"Vzz_1e21_V_per_m2": 4.6, "asymmetry": 0.22}, "F2": {"Vzz_1e21_V_per_m2": 1.89, "asymmetry": 0.42}, "F3": {"Vzz_1e21_V_per_m2": 1.63, "asymmetry": 0.88}}}, "structure": {"cell": {"a": 13.694, "b": 6.258, "c": 7.9, "beta": 122.46}, "sites": [["Tl", "8f", 0.1633, 0.4931, 0.4847], ["Sc", "4a", 0, 0, 0], ["F", "4e", 0, 0.898, 0.25], ["F", "8f", 0.0508, 0.2912, 0.1198], ["F", "8f", 0.1639, 0.1016, 0.6255]], "relaxed_in": "r²SCAN", "starting_structure": "a calculated one from the Alexandria database"}, "ground_state": {"method": "r²SCAN", "program": "dft", "energy_above_hull_meV_per_atom": 0, "magnetic_order": "none"}, "notes_on_the_results": {"notes": ["Where the asymmetry is near 1, Vzz's sign and axis say little."]}, "run_times": {"this_property": ["r²SCAN single point with electric field gradients (16 atoms, 144 k-points): 10 s on 16 vCPUs (Intel Xeon)."]}}